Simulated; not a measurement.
{"formula": "Ba2CuAg", "space_group": "Amm2", "property": "plasma frequency and Fermi velocity", "method": {"name": "r²SCAN", "program": "The DFT code and BoltzTraP2 26.3.1", "known_error": "In our tests on 28 metals, its plasma frequencies missed the measured ones by 13% in the median and were mostly too high, most of all in the magnets Fe and FeSn, at 1.7 and 2.6 times the measured."}, "notes": ["BoltzTraP2 interpolated the bands from 268 irreducible k-points. The sums over the Fermi surface are at 300 K, without spin–orbit coupling. The plasma frequency is Drude's, unscreened. All electrons are taken to have one mean free path λ, which isn't calculated. Correlations that make electrons heavier are left out."], "values": {"plasma_frequency_eV": 3.55, "rms_fermi_velocity_1e5_m_per_s": 4.72, "resistivity_times_mean_free_path_1e-16_ohm_m2": 19.5, "lowest_plasma_frequency_eV": 2.83, "highest_plasma_frequency_eV": 4.21, "resistivity_times_mean_free_path_along_best_axis_1e-16_ohm_m2": 14.6, "resistivity_times_mean_free_path_along_worst_axis_1e-16_ohm_m2": 28.9}, "structure": {"cell": {"a": 4.741, "b": 4.653, "c": 12.568}, "sites": [["Ba", "2a", 0, 0, 0], ["Ba", "2b", 0.5, 0, 0.2743], ["Cu", "2a", 0, 0, 0.692], ["Ag", "2b", 0.5, 0, 0.5799]], "relaxed_in": "r²SCAN", "starting_structure": "a calculated one from the Alexandria database"}, "ground_state": {"method": "r²SCAN", "program": "dft", "energy_above_hull_meV_per_atom": 48, "magnetic_order": "none"}, "notes_on_the_results": {"notes": ["The plasma frequency is 4.21 eV along a, 3.49 along b and 2.83 along c, with a root mean square of 3.55. On their own k-mesh, these sums have 0.75 states per eV and atom at the Fermi level.", "The resistivity times λ is 14.6 × 10⁻¹⁶ Ω m² along a, 19.5 along b and 28.9 along c, with a harmonic mean of 19.5.", "The remaining notes are on the crystal's structure and ground state.", "Another structure of this formula, one from OQMD in space group Pmc2_1, lies 6 meV per atom below the crystal."]}, "run_times": {"this_property": ["r²SCAN single point with band energies, 3 runs (4 atoms, 420 k-points): from 21 s (bands at 320 k-points) to 29 s (bands at 268 k-points) on 4 vCPUs, summing to 72 s.", "BoltzTraP2, band interpolation and Boltzmann transport, 2 runs (4 atoms, 3 bands): 4 s (112 irreducible k-points) and 4 s (268 irreducible k-points) on 4 vCPUs (AMD EPYC).", "Together these used 5.3 vCPU-minutes."]}}